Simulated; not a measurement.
{"formula": "Na2IrH7", "space_group": "C2/c", "property": "band gap", "method": {"name": "HSE06, without phonons or spin–orbit coupling, but for the values that name the coupling", "program": "dft", "known_error": "In our tests on nine compounds of Pd, Pt or Ir without moments, none an oxide, fluoride or chloride, HSE06 missed the measured gap by 0.3 eV on average, either way."}, "notes": ["If this gap lies between the filled and the empty d levels of Ir, excitations within that shell can absorb light far below it.", "The change that spin–orbit coupling makes to the gap is from HSE06 made self-consistent with it.", "Coordinates of k are in the reciprocal axes of the conventional cell."], "values": {"band_gap_eV": 4.68, "gap_type": "indirect", "valence_top_at": "zone-boundary point k = (1, 0, 0)", "conduction_bottom_at": "Γ", "least_direct_gap_eV": 4.94, "least_direct_gap_at": "Γ", "band_gap_with_spin_orbit_eV": 4.58, "least_direct_gap_with_spin_orbit_eV": 4.79}, "structure": {"cell": {"a": 11.746, "b": 4.89, "c": 9.252, "beta": 126.56}, "sites": [["Na", "8f", 0.114, 0.2383, 0.0261], ["Ir", "4e", 0, 0.2522, 0.25], ["H", "4e", 0, 0.5783, 0.25], ["H", "8f", 0.0807, 0.2543, 0.471], ["H", "8f", 0.0981, 0.009, 0.7739], ["H", "8f", 0.1484, 0.3734, 0.2997]], "relaxed_in": "r²SCAN+rVV10", "starting_structure": "a calculated one from the Alexandria database"}, "ground_state": {"method": "r²SCAN+rVV10", "program": "dft", "energy_above_hull_meV_per_atom": 57, "band_gap_eV": 4.0, "band_gap_with_spin_orbit_eV": 3.9, "magnetic_order": "none"}, "notes_on_the_results": {"notes": ["The remaining notes are on the crystal's structure and ground state.", "The crystal lies 57 meV per atom above another structure of this formula, one from our own calculations in space group Cmcm."]}, "run_times": {"this_property": ["HSE06 single point, 2 runs (20 atoms, 24 k-points): 5 to 19 s each on 16 vCPUs.", "HSE06+SOC single point (20 atoms, 24 k-points): 22 s on 16 vCPUs (AMD EPYC).", "Together these used 12 vCPU-minutes."]}}